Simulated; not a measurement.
{"material": "amorphous Zr₂₉Y₂₇Cu₂₂Ti₂₂", "nominal_atomic_percent": {"Cu": 22.0, "Ti": 22.0, "Y": 27.0, "Zr": 29.0}, "how_its_cells_were_made": "The learned potential PET-MAD-S 1.6 cooled 6 melts of about 100 atoms (starting temperature 1700 to 2000 K) at 13 to 16 K/ps, with its pressure corrected to DFT's, to 45% of their starting temperature, and then to 300 K in a few ps. VASP, in r²SCAN at one k-point, without spin, then relaxed each glass's atoms and volume at 0 K. So fast a quench leaves more disorder than a real glass has, and the composition may really crystallise or unmix.", "cell": "Number 4 of 6. One cell's values scatter about the glass's.", "atoms_in_the_cell": {"Cu": 22, "Ti": 22, "Y": 28, "Zr": 29}, "structure": {"method": "A learned potential's quench, relaxed in r²SCAN by VASP.", "cubic_cell_side_angstrom": 13.015, "positions_angstrom": {"Cu": [[7.32, 3.96, 8.56], [0.25, 0.59, 6.32], [10.99, 9.57, 11.46], [2.15, 9.24, 1.47], [0.48, 4.03, 0.01], [6.94, 7.74, 5.11], [10.91, 6.61, 2.95], [4.32, 6.3, 12.09], [2.38, 3.87, 2.02], [5.15, 12.2, 8.55], [11.0, 4.48, 6.45], [8.79, 8.02, 11.97], [4.07, 7.74, 5.43], [11.01, 1.95, 5.78], [8.87, 1.45, 2.94], [3.65, 10.16, 8.94], [8.09, 3.47, 1.5], [3.07, 0.85, 12.17], [0.04, 7.89, 2.32], [6.83, 11.22, 1.03], [12.67, 2.95, 7.6], [3.14, 10.76, 4.73]], "Ti": [[6.24, 1.55, 8.39], [2.72, 5.94, 3.68], [1.46, 3.27, 9.57], [12.61, 11.4, 10.87], [1.99, 8.71, 3.95], [9.32, 8.51, 9.65], [5.5, 5.71, 4.43], [9.41, 11.81, 2.06], [6.78, 3.31, 3.64], [4.46, 7.93, 2.9], [0.24, 0.66, 8.96], [0.59, 0.98, 11.49], [9.12, 12.32, 4.46], [0.65, 10.91, 5.35], [1.98, 11.67, 10.06], [0.11, 11.09, 8.07], [11.95, 6.19, 0.57], [5.78, 2.08, 11.1], [0.2, 8.85, 12.75], [0.07, 4.91, 2.32], [0.46, 8.92, 9.9], [6.4, 3.98, 12.72]], "Y": [[5.15, 12.11, 11.62], [10.96, 9.67, 4.39], [6.3, 8.36, 0.3], [11.82, 0.41, 3.55], [7.44, 9.79, 3.53], [11.82, 3.69, 10.82], [10.17, 3.95, 3.8], [9.89, 2.1, 8.27], [0.16, 5.81, 8.21], [5.18, 10.05, 6.34], [2.3, 0.27, 3.95], [6.46, 12.99, 3.44], [6.98, 6.22, 10.76], [10.86, 2.58, 0.81], [6.51, 9.77, 9.71], [9.71, 5.66, 8.66], [6.34, 6.9, 7.5], [3.21, 9.15, 11.91], [3.09, 3.73, 12.28], [12.81, 6.74, 5.04], [4.6, 1.75, 1.32], [10.29, 8.8, 1.18], [3.52, 7.38, 9.3], [4.53, 4.3, 9.41], [8.02, 6.33, 2.69], [0.46, 3.26, 4.79], [7.88, 0.94, 0.24], [4.07, 11.04, 1.96]], "Zr": [[2.24, 6.67, 1.04], [2.53, 2.4, 6.95], [5.37, 3.76, 6.46], [8.72, 10.86, 12.07], [10.51, 0.52, 11.0], [3.41, 1.25, 9.56], [0.96, 1.68, 1.33], [7.5, 12.2, 6.91], [9.59, 7.01, 5.65], [0.3, 10.78, 2.54], [10.74, 12.31, 6.65], [11.34, 6.96, 11.11], [5.03, 5.25, 1.73], [1.17, 6.31, 11.3], [8.48, 3.16, 10.94], [3.81, 3.18, 4.12], [1.83, 8.85, 7.01], [8.02, 1.75, 5.77], [11.59, 12.09, 0.34], [4.91, 0.73, 5.94], [2.64, 12.19, 7.24], [2.98, 5.58, 6.49], [7.87, 0.01, 9.91], [9.22, 5.37, 12.89], [1.59, 11.85, 0.05], [11.5, 8.77, 7.57], [8.02, 4.68, 5.96], [10.18, 11.1, 9.23], [8.64, 9.61, 6.97]]}}, "density": {"method": "The volume that VASP's r²SCAN gave after the learned potential's quench.", "known_error": "Against 31 measured amorphous metals it was 3% high on average, and its root-mean-square error in a change was 9%.", "g_per_cm3": 5.71}, "resistivity": {"method": "Calculated by the Kubo–Greenwood formula, in r²SCAN without spin, by our plane-wave PAW DFT code, at 500 eV on a shifted 3×3×3 mesh. The formula's delta function is broadened to a half-width of 0.1 eV at 1/e of its height. The conductivity is averaged over the axes. The structure is VASP's relaxed one, with no thermal motion, so the temperature enters only by the Fermi function. Spin–orbit coupling, localisation beyond the cell, and a real sample's impurities, voids and surfaces are left out.", "known_error": "It narrowly missed our bar on 93 measured amorphous metals with under 40% of Mn, Fe and Co. It was about 10% low on average, and the root-mean-square error of the logarithm was 26% (32% among films), against 53% for one constant. By a split made afterwards, the 71 that are based on transition metals give 21% against 28%, with 83% of clearly different pairs in the right order, where our bar is 85%. All ten that measure over 300 µΩ cm came out at 0.4 to 0.7 of that. Only one of the 93 held nitrogen, and none was a boride or phosphide of an early transition metal.", "at_300_k_microohm_cm": 202.0, "at_other_broadenings_microohm_cm": {"0.05 eV": 209.0, "0.2 eV": 188.0, "0.4 eV": 173.0}, "notes_on_the_results": {"cautions": ["The ten checked alloys that were calculated at over 200 µΩ cm came out at 0.5 to 1.4 of their measured values, and mostly too low."]}}, "density_of_states": {"method": "Our sums over the same levels, in r²SCAN without spin, by our plane-wave PAW DFT code, each broadened by exp(−x²/s²) with s = 0.15 eV, and counting both spins.", "known_error": "It wasn't checked against measurements. A measured Sommerfeld coefficient is larger than the bare one, by the electrons' coupling to vibrations and spins.", "at_the_fermi_level_per_ev_and_atom": 1.1}, "run_times": ["r²SCAN ground state and Kubo–Greenwood sums in our DFT code (101 atoms): 486 s on 16 vCPUs (AMD EPYC)."]}